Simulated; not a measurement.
{"film": "amorphous LaAlO₃", "guest": "In", "charge": "+3", "method": "Plane-wave PAW DFT in our DFT code, at Γ, in fixed periodic cells with one added atom of the guest. Many starts were proposed by a learned potential, and r²SCAN found every structure here, with a cutoff of 330 eV, coarse grids and a held total spin. Energies are single points at those structures, with a free spin and the program's search for lower electronic states, in r²SCAN, r²SCAN+rVV10 and PBEsol at 570 eV, and in HSE06 and DD-PBE0 at 510 eV. (The cutoffs are smooth, and the program's warnings quote their upper ends, 10% higher.) Another method may prefer another site, spin or path than r²SCAN's. DD-PBE0 is PBE0 with 1/ε∞ of exact exchange, here 0.29. A full shell with a wide gap was tested for a magnetic state only in r²SCAN. There is no spin–orbit coupling, and no thermal or zero-point term. A cell's highest filled and lowest empty Kohn–Sham levels are given where they lie at the guest, shifted for its images, which can put them outside the gap.", "cells": "The film is modelled by 6 periodic cells, with no surface, which were chosen from 8 for a low energy and a wide gap. First the learned potential PET-MAD-S 1.6 quenched them from the melt at a median rate of about 60 K/ps, with springs to keep hot anions from pairing. r²SCAN, in an earlier build of our DFT code, then aged each by keeping whichever of over 100 local disturbances lowered it, and r²SCAN+rVV10 relaxed it to zero stress. This record uses 2 of them.", "check_against_measurements": "This film and charge haven't been checked. In the method's main check, which it missed, singly charged ions' barriers in SiO₂ and As₂Se₃ were about a quarter too low. Six looser comparisons were from 56% too low to 31% too high, and four disputed or doubtful measurements were missed by factors of 2 to 9.", "known_errors": "Cells' barriers scatter by a median 21% of their mean. A missed chain leaves a barrier too high, and a missed site too low. Searched twice as hard from another seed, 11 barriers under 2.8 eV moved by a mean of 7% (37% at worst). Higher ones are usually too high: 11 moved by a mean of 12% (39% at worst), mostly downwards. The RPA, at r²SCAN's structures, differed from 113 full shells' barriers by a mean of 4%, and VASP's r²SCAN from 14 barriers by 1%. In cells four times as large, 9 barriers at charge +1 moved by a mean of 1.4%, and 3 other saddles weren't found again. Real films have rarer and deeper traps, and other defects, than a few small cells do.", "film_alone": {"atoms_in_a_cell": {"Al": 21, "La": 21, "O": 63}, "density_g_per_cm3": 4.99, "r²SCAN_permittivity_at_Γ_as_a_median_of_three_cells": {"static": 16.14, "optical": 3.48}, "gap_at_Γ_eV": {"r²SCAN": 4.15, "r²SCAN+rVV10": 4.06, "PBEsol": 3.61, "HSE06": 5.2, "DD-PBE0": 6.3}}, "definitions": "A cell's barrier is the highest top on the lowest chain of hops found that takes the guest from its lowest site to a site at least 10 Å away, and counts from the lowest site. The search, in r²SCAN, pulled the guest from the low sites in many directions, ran elastic bands between some of them, converged the saddles that mattered, and relaxed to both sides of each. The other methods were run only at the first site and r²SCAN's one or two highest tops, so they can miss their own highest. It's that atom's own barrier, with no field and no other defect. The charge is the whole cell's, and the barrier has no correction for its images. The film's strain energy is that of its atoms as they stand, with the guest taken away, over the untouched film. Its lasting change compares the last site with the first, each emptied and relaxed. Two of the film's atoms count as bonded up to 0.33 Å over their covalent radii's sum, unless both are Si, Ge, B or P and they share two or more N, O or C neighbours. A bond is listed as broken or made only if their distance also changes by over 0.5 Å, and a metal's contacts with metals, Si or Ge aren't listed.", "this_charge's_mean_energy_over_the_stablest_at_mid-gap_eV": {"r²SCAN": 0.0, "HSE06": 0.0}, "mean_barrier_eV": {"r²SCAN": 3.53, "r²SCAN+rVV10": 3.52, "PBEsol": 3.24, "HSE06": 3.56, "DD-PBE0": 3.61}, "methods_spread_percent_of_r²SCAN's": 10, "methods_agree_on_the_cells'_order": true, "rates": {"about": "log₁₀ of the rate a second of such a move, from each method's mean barrier, with an assumed prefactor of 10¹³ a second, no field, and the film and the charge unchanged. An error of 0.2 eV is 1.5 powers of ten at 400 °C.", "100 °C": {"r²SCAN": -34.7, "r²SCAN+rVV10": -34.5, "PBEsol": -30.8, "HSE06": -35.1, "DD-PBE0": -35.8, "r²SCAN's_slowest_and_fastest_cells": [-34.9, -34.6]}, "400 °C": {"r²SCAN": -13.4, "r²SCAN+rVV10": -13.4, "PBEsol": -11.3, "HSE06": -13.7, "DD-PBE0": -14.0, "r²SCAN's_slowest_and_fastest_cells": [-13.5, -13.4]}}, "by_cell": {"cell 1": {"search": "11 paths that a learned potential proposed, 327 pulls and 15 bands met 169 sites and 46 converged saddles, in 18,016 force calls, of which the last 4,741 gained little or nothing. It had gone on from a lower site that was found after it first ended.", "barrier_eV": {"r²SCAN": 3.52, "r²SCAN+rVV10": 3.53, "PBEsol": 3.03, "HSE06": 3.49, "DD-PBE0": 3.55}, "r²SCAN": {"lowest_site": {"film's_bonds_changed": {"broken": {"Al–O": 1, "La–O": 9}, "made": {"La–O": 12}}, "neighbours_Å": "O 2.08, O 2.09, O 2.12, O 2.14, O 2.25", "guest's_Bader_charge_e": 1.89, "cell's_moment_μB": 0, "lowest_empty_level": {"over_the_film's_valence_edge_eV": 3.05, "share_on_the_guest": 0.27}, "film's_strain_energy_eV": 5.31}, "highest_top": {"distance_from_the_lowest_site_Å": 6.2, "film's_bonds_changed_since_then": {"broken": {"Al–O": 1, "La–O": 13}, "made": {"Al–O": 3, "La–O": 12}}, "neighbours_Å": "O 2.00, O 2.04, O 2.19, O 2.42, O 2.51", "guest's_Bader_charge_e": 1.78, "cell's_moment_μB": 0, "lowest_empty_level": {"over_the_film's_valence_edge_eV": 2.89, "share_on_the_guest": 0.27}, "film's_strain_energy_eV": 7.48, "atoms_within_3.6_Å_of_the_guest_xyz": "O 1.81 0.36 -0.78; O -1.87 0.21 0.78; O -0.16 -1.89 1.10; O 1.41 1.08 1.64; O 0.12 2.40 -0.73; Al 1.64 2.06 0.17; Al -1.55 -1.09 1.93; O -0.54 -0.02 -2.70; La 0.70 -2.89 -1.19; La -2.16 2.56 0.16; La 1.15 1.61 -2.87"}, "hops": [{"top_eV": 2.69, "neighbours_at_the_top_Å": "O 2.05, O 2.05, O 2.08, O 2.23, O 2.31", "next_site_eV": 0.84, "neighbours_there_Å": "O 2.09, O 2.13, O 2.23, O 2.24, O 2.27, O 2.34", "guest_moves_Å": 3.8, "film's_largest_move_Å": 3.1, "lesser_sites_passed": 3}, {"top_eV": 3.18, "neighbours_at_the_top_Å": "O 2.00, O 2.00, O 2.05, O 2.11", "next_site_eV": 0.48, "neighbours_there_Å": "O 2.10, O 2.12, O 2.12, O 2.20, O 2.22", "guest_moves_Å": 4.3, "film's_largest_move_Å": 2.7, "lesser_sites_passed": 2}, {"top_eV": 3.52, "neighbours_at_the_top_Å": "O 2.00, O 2.04, O 2.19, O 2.42, O 2.51", "next_site_eV": 1.32, "neighbours_there_Å": "O 2.08, O 2.10, O 2.11, O 2.22, O 2.42, O 2.62", "guest_moves_Å": 5.7, "film's_largest_move_Å": 2.1, "lesser_sites_passed": 6}, {"top_eV": 3.43, "next_site_eV": 1.43, "neighbours_there_Å": "O 2.09, O 2.10, O 2.10, O 2.27, O 2.35", "guest_moves_Å": 3.7, "film's_largest_move_Å": 2.5, "lesser_sites_passed": 2}, {"top_eV": 3.4, "neighbours_at_the_top_Å": "O 2.04, O 2.09, O 2.27, O 2.36, O 2.46, O 2.63", "neighbours_there_Å": "O 2.02, O 2.09, O 2.17, O 2.20, O 2.26, O 2.31, La 2.98, La 3.01", "guest_moves_Å": 3.0, "film's_largest_move_Å": 2.6, "lesser_sites_passed": 2}, {"top_eV": 3.1, "neighbours_at_the_top_Å": "O 1.97, O 1.98, O 2.01, O 2.51, O 2.66", "next_site_eV": 1.68, "guest_moves_Å": 4.5, "film's_largest_move_Å": 1.3, "lesser_sites_passed": 2}], "film's_bonds_changed_at_the_end": {"broken": {"Al–O": 2, "La–O": 11}, "made": {"Al–O": 3, "La–O": 11}}, "lasting_change_in_the_film_eV": 0.37}}, "cell 2": {"search": "13 paths that a learned potential proposed, 419 pulls and 17 bands met 221 sites and 61 converged saddles, in 23,398 force calls, of which the last 4,765 gained little or nothing. It had gone on from a lower site that was found after it first ended.", "barrier_eV": {"r²SCAN": 3.54, "r²SCAN+rVV10": 3.51, "PBEsol": 3.44, "HSE06": 3.63, "DD-PBE0": 3.67}, "r²SCAN": {"lowest_site": {"film's_bonds_changed": {"broken": {"Al–O": 3, "La–O": 5}, "made": {"Al–O": 4, "La–O": 7}}, "neighbours_Å": "O 2.01, O 2.04, O 2.04, O 2.09", "guest's_Bader_charge_e": 1.88, "cell's_moment_μB": 0, "lowest_empty_level": {"share_on_the_guest": 0.23}, "film's_strain_energy_eV": 5.34}, "highest_top": {"distance_from_the_lowest_site_Å": 2.1, "film's_bonds_changed_since_then": {"broken": {"Al–O": 4, "La–O": 11}, "made": {"Al–O": 2, "La–O": 10}}, "neighbours_Å": "O 2.11, O 2.11, O 2.12, O 2.18, O 2.24", "guest's_Bader_charge_e": 1.84, "cell's_moment_μB": 0, "film's_strain_energy_eV": 7.32}, "hops": [{"neighbours_at_the_top_Å": "O 2.11, O 2.11, O 2.12, O 2.18, O 2.24", "neighbours_there_Å": "O 2.04, O 2.05, O 2.10, O 2.10, O 2.49", "guest_moves_Å": 2.7, "film's_largest_move_Å": 2.3, "lesser_sites_passed": 3}, {"neighbours_at_the_top_Å": "O 2.06, O 2.12, O 2.16, O 2.19, O 2.19, O 2.67", "neighbours_there_Å": "O 2.10, O 2.11, O 2.13, O 2.17, O 2.23, O 2.53", "guest_moves_Å": 0.2, "film's_largest_move_Å": 1.4, "lesser_sites_passed": 2}, {"neighbours_at_the_top_Å": "O 1.99, O 2.05, O 2.06, O 2.28, O 2.51", "neighbours_there_Å": "O 2.08, O 2.12, O 2.13, O 2.13, O 2.16", "guest_moves_Å": 2.9, "film's_largest_move_Å": 1.8, "lesser_sites_passed": 6}, {"neighbours_at_the_top_Å": "O 1.98, O 2.03, O 2.06, O 2.10", "neighbours_there_Å": "O 2.04, O 2.08, O 2.14, O 2.16, O 2.30", "guest_moves_Å": 3.6, "film's_largest_move_Å": 0.9, "lesser_sites_passed": 1}, {"neighbours_at_the_top_Å": "O 2.03, O 2.08, O 2.13, O 2.17, O 2.27", "neighbours_there_Å": "O 2.03, O 2.05, O 2.14, O 2.18, O 2.29", "guest_moves_Å": 0.0, "film's_largest_move_Å": 1.0}, {"neighbours_at_the_top_Å": "O 1.94, O 2.07, O 2.07, O 2.16", "neighbours_there_Å": "O 2.01, O 2.07, O 2.12, O 2.20, O 2.26", "guest_moves_Å": 4.1, "film's_largest_move_Å": 1.6, "lesser_sites_passed": 3}], "film's_bonds_changed_at_the_end": {"broken": {"Al–O": 5, "La–O": 10}, "made": {"Al–O": 4, "La–O": 9}}, "lasting_change_in_the_film_eV": -0.14}}}, "run_times": ["further relaxations at one charge, in r²SCAN at the searches' cutoff, in our DFT code, 2 runs (106 atoms): 1,513 to 2,323 s each on 8 vCPUs (AMD EPYC, AMD EPYC 9755).", "a stretch of the search for hops, in r²SCAN at the searches' cutoff, in our DFT code, 6 runs (106 atoms): 3,455 to 7,867 s each on 16 vCPUs (AMD EPYC, AMD EPYC 9755, Intel Xeon).", "searches for saddles and their ends with a learned potential, and not DFT, 8 runs (106 atoms): 557 to 740 s each on one shared H100.", "saddles from proposed paths, in r²SCAN at the searches' cutoff, in our DFT code, 2 runs (106 atoms): 4,346 to 10,897 s each on 8 vCPUs (Intel Xeon).", "bands that could complete a lower chain, in r²SCAN at the searches' cutoff, in our DFT code, 2 runs (106 atoms): 32 to 44 s each on one H100.", "relaxations of the film with the guest taken out, in r²SCAN at the searches' cutoff, in our DFT code, 4 runs (105 atoms): 515 to 782 s each on 4 vCPUs (AMD EPYC 9755).", "single points in r²SCAN, with the search for lower states, in our DFT code, 10 runs (105 to 106 atoms): 78 to 704 s each on 8 vCPUs (AMD EPYC 9755).", "a stretch of the search for hops, in r²SCAN at the searches' cutoff, in our DFT code, 4 runs (106 atoms): 334 to 540 s each on one H100.", "saddles from proposed paths, in r²SCAN at the searches' cutoff, in our DFT code, 2 runs (106 atoms): 114 to 126 s each on one H100.", "single points in r²SCAN, then r²SCAN+rVV10, then PBEsol, with the search for lower states, in our DFT code, 5 runs (106 atoms): 99 to 158 s each on 8 vCPUs (AMD EPYC 9755).", "single points in HSE06, then DD-PBE0, with the search for lower states, in our DFT code, 5 runs (106 atoms): 18 to 28 s each on one H100."]}